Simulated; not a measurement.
{"material": "amorphous Fe₆₁Co₁₉B₁₅W₅", "nominal_atomic_percent": {"B": 15.0, "Co": 19.0, "Fe": 61.0, "W": 5.0}, "how_its_cells_were_made": "The learned potential PET-OMat-S 1.0 cooled 4 melts of about 100 atoms (starting temperature 2700 to 2800 K) at 73 to 77 K/ps, with its pressure corrected to DFT's, to 45% of their starting temperature, and then to 300 K in a few ps. VASP, in r²SCAN at one k-point, with collinear spin from a ferromagnetic start, then relaxed each glass's atoms and volume at 0 K. So fast a quench leaves more disorder than a real glass has, and the composition may really crystallise or unmix.", "cell": "Number 1 of 4. One cell's values scatter about the glass's.", "atoms_in_the_cell": {"B": 15, "Co": 19, "Fe": 61, "W": 5}, "structure": {"method": "A learned potential's quench, relaxed in r²SCAN by VASP.", "cubic_cell_side_angstrom": 10.322, "positions_angstrom": {"B": [[1.91, 7.72, 6.04], [3.13, 2.42, 5.65], [8.92, 0.97, 2.29], [7.87, 7.88, 4.22], [5.17, 5.48, 9.43], [8.19, 2.59, 5.96], [9.02, 5.11, 3.36], [0.73, 1.04, 7.52], [4.4, 7.24, 4.35], [9.51, 5.84, 6.86], [4.0, 0.15, 1.2], [1.86, 6.34, 7.21], [0.49, 2.91, 4.05], [2.25, 4.32, 1.94], [4.23, 2.39, 7.02]], "Co": [[0.2, 1.06, 3.46], [4.03, 4.16, 6.24], [0.59, 6.3, 5.57], [9.61, 2.43, 7.44], [2.36, 2.76, 3.69], [5.26, 1.23, 8.19], [6.66, 2.46, 2.3], [5.48, 8.9, 0.93], [5.67, 5.34, 4.87], [7.23, 2.52, 8.78], [7.36, 0.97, 6.97], [3.98, 5.01, 0.74], [3.77, 6.56, 6.16], [1.15, 1.76, 5.66], [4.94, 0.46, 3.1], [0.74, 8.51, 2.06], [4.28, 9.76, 9.4], [4.4, 3.34, 8.98], [2.29, 7.12, 4.02]], "Fe": [[5.2, 0.91, 5.62], [8.63, 9.56, 0.84], [3.72, 8.91, 5.4], [4.94, 2.82, 4.2], [0.08, 5.3, 1.28], [9.19, 3.11, 2.72], [7.98, 7.94, 9.52], [3.94, 7.21, 10.25], [7.27, 5.34, 9.27], [0.85, 4.87, 3.45], [5.77, 5.39, 7.31], [2.13, 6.57, 1.68], [6.13, 3.7, 0.21], [6.96, 0.13, 2.09], [2.27, 0.58, 2.25], [0.6, 4.67, 7.76], [7.81, 9.07, 7.36], [8.96, 9.47, 3.37], [9.23, 8.23, 5.68], [3.0, 0.66, 4.5], [6.27, 6.51, 0.73], [6.22, 7.5, 5.71], [8.18, 4.31, 7.31], [9.56, 5.97, 9.32], [7.46, 3.9, 4.31], [4.64, 6.78, 2.41], [9.44, 0.48, 5.85], [7.07, 9.72, 5.05], [9.22, 3.69, 9.84], [8.76, 7.18, 1.38], [9.67, 3.93, 5.36], [5.99, 8.45, 3.35], [8.29, 1.73, 0.45], [0.92, 2.66, 1.63], [1.77, 4.25, 5.66], [0.11, 8.29, 10.13], [1.11, 9.54, 6.7], [9.9, 7.03, 3.5], [7.86, 6.78, 7.45], [3.32, 5.32, 8.32], [3.1, 0.55, 7.15], [8.31, 6.03, 5.19], [1.51, 10.08, 8.97], [2.93, 1.39, 10.02], [0.08, 7.67, 7.76], [6.18, 3.05, 6.44], [1.66, 6.52, 9.5], [5.72, 4.57, 2.48], [7.21, 6.32, 3.1], [5.55, 1.3, 0.35], [8.01, 4.69, 1.43], [6.85, 10.14, 9.35], [9.33, 0.14, 8.71], [5.65, 7.51, 8.6], [2.51, 9.03, 0.53], [7.79, 1.47, 4.21], [2.19, 2.77, 7.71], [3.45, 8.85, 2.78], [0.5, 1.99, 9.43], [0.37, 0.35, 0.86], [5.39, 9.4, 7.15]], "W": [[1.09, 9.28, 4.39], [2.93, 8.19, 8.0], [1.96, 3.95, 10.08], [3.89, 2.67, 1.7], [3.51, 4.95, 3.7]]}}, "density": {"method": "The volume that VASP's r²SCAN gave after the learned potential's quench.", "known_error": "Against 31 measured amorphous metals it was 3% high on average, and its root-mean-square error in a change was 9%.", "g_per_cm3": 8.47}}